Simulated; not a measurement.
{"formula": "CrAsTe", "space_group": "P2_13", "property": "orbital make-up of the electronic states", "method": {"name": "r²SCAN, with Löwdin's projections of the states", "program": "our DFT code", "known_error": "In our tests on 61 crystals, our DFT code and VASP agreed within 0.05 eV on a centre and 1 point on a share nine times in ten, but another choice of orbitals often changes a share by 10 to 60% of itself, and typically moves a centre by 0.1 eV, or by 0.3 for an early metal's d and 0.7 for a metal's p."}, "notes": ["Our DFT code projects the states on free atoms' orbitals, made orthogonal by Löwdin's method, and our own script averages over energy, so counts and shares are approximate.", "A shell's centre is the mean energy of the middle 80% of its filled states, over all its element's atoms, and its marks are the means around their 10% and 90% points. Its count includes its share of the bonds, so a formally empty shell has one too.", "Energies are from the valence-band top, and states are counted down to −17 eV. A shell may have gaps between its marks, so its centre is a mean and needn't be a level. Weight in a distant band can pull a mark far out, and the centre too.", "The shares of the highest filled and the lowest empty state are means over any states that are degenerate with them. Those within 0.3 eV can differ, since a flatter band nearby can outweigh that state.", "The rest of the states lies in shells that aren't named, such as most elements' outer s, or in no orbital, as between the atoms. Most metals' empty p shells aren't projected on, so their neighbours' counts and shares take in part of that weight.", "These states are calculated without spin–orbit coupling, which would split Te 5p.", "The remaining notes are on the crystal's structure and ground state.", "r²SCAN can choose the wrong magnetic order, or give one to a crystal that really has none."], "caution": "The crystal's structure or ground state is in some doubt; see the notes after the results.", "values": {"filled_shells": {"Cr 3d": {"electrons_per_atom": 4.8, "centre_eV": -1.78, "lower_mark_eV": -3.9, "upper_mark_eV": -0.9}, "As 4s": {"electrons_per_atom": 1.7, "centre_eV": -10.29, "lower_mark_eV": -12.4, "upper_mark_eV": -6.9}, "As 4p": {"electrons_per_atom": 3.7, "centre_eV": -2.39, "lower_mark_eV": -5.4, "upper_mark_eV": -0.7}, "Te 5s": {"electrons_per_atom": 1.8, "centre_eV": -11.24, "lower_mark_eV": -12.7, "upper_mark_eV": -7.6}, "Te 5p": {"electrons_per_atom": 4.2, "centre_eV": -2.95, "lower_mark_eV": -5.7, "upper_mark_eV": -0.8}}, "shares_within_0.3_eV_of_the_valence_band_top_percent": {"As 4p": 39, "Te 5p": 38, "Cr 3d": 16, "As 4s": 1, "Te 5s": 1, "the rest": 6}, "shares_within_0.3_eV_of_the_conduction_band_bottom_percent": {"Cr 3d": 60, "Te 5p": 14, "As 4p": 10, "As 4s": 8, "Te 5s": 5, "the rest": 3}, "shares_of_the_highest_filled_state_percent": {"Te 5p": 42, "As 4p": 40, "Cr 3d": 11, "As 4s": 1, "the rest": 6}, "shares_of_the_lowest_empty_state_percent": {"Cr 3d": 68, "Te 5p": 9, "As 4s": 9, "As 4p": 6, "Te 5s": 5, "the rest": 3}, "other_spins_edge_below_the_valence_band_top_eV": 0.17, "other_spins_edge_above_the_conduction_band_bottom_eV": 0.49, "top_and_bottom_have_opposite_spins": false}, "structure": {"cell": {"a": 6.39}, "sites": [["Cr", "4a", 0.2655, 0.2655, 0.2655], ["As", "4a", 0.8689, 0.8689, 0.8689], ["Te", "4a", 0.6325, 0.6325, 0.6325]], "relaxed_in": "r²SCAN", "starting_structure": "a calculated one from the Alexandria database"}, "ground_state": {"method": "r²SCAN", "program": "our DFT code", "energy_above_hull_meV_per_atom": 5, "magnetic_order": "ferromagnetic"}, "notes_on_the_results": {"notes": ["The remaining notes are on the crystal's structure and ground state.", "Without a U, the gap in r²SCAN of a compound with moments on an open d shell can be several times too narrow."]}, "run_times": {"this_property": ["Our DFT code, r²SCAN single point with density of states (12 atoms, 5×5×5 k-mesh, 9×9×9 k-mesh for the density of states, spin-polarised): 38 s on 16 vCPUs (AMD EPYC)."]}}